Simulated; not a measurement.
{"formula": "BaB2Se4", "space_group": "Cccm", "property": "Bader charges", "method": {"name": "r²SCAN+rVV10, with Bader's analysis of the density", "program": "our DFT code", "known_error": "In our tests on over 100 crystals, our DFT code's and VASP's mean charges of an element differed by 0.01 e in the median, and by about 0.3 e at most, in perchlorates, where our DFT code's match a calculation with all the electrons."}, "notes": ["A Bader charge is not an oxidation state: in a salt it's usually smaller, and in an alloy it also counts how the atoms share the space.", "Our own script averages the atoms' charges, and gives any maximum of the density on a bond between two like atoms of a non-metal or metalloid to those atoms.", "The remaining notes are on the crystal's structure and ground state.", "The crystal lies 16 meV per atom above another structure of this formula, one built by analogy with a form of BaB₂S₄, in space group Cc.", "The gap in r²SCAN+rVV10 is typically 20 to 30% too narrow, by our tests."], "structure": {"cell": {"a": 5.542, "b": 11.079, "c": 11.089}, "sites": [["Ba", "4a", 0, 0, 0.25], ["B", "8l", 0.0002, 0.2517, 0], ["Se", "8k", 0.25, 0.25, 0.1393], ["Se", "8l", 0.2495, 0.8894, 0]], "relaxed_in": "r²SCAN+rVV10", "starting_structure": "a calculated one, made by putting other elements into a structure from the Materials Project or the Crystallography Open Database and relaxing it with the learned potential PET-OMat"}, "values": {"mean_charges_e": {"Ba": 1.49, "B": 0.85, "Se": -0.8}, "mean_basin_volumes_Å3": {"Ba": 27.8, "B": 6.8, "Se": 31.8}}, "ground_state": {"method": "r²SCAN+rVV10", "program": "our DFT code", "energy_above_hull_meV_per_atom": 16, "magnetic_order": "none"}, "run_times": {"this_property": ["Our DFT code, r²SCAN+rVV10 single point with Bader charges (14 atoms, 144 k-points): 15 s on 16 vCPUs (AMD EPYC)."]}}